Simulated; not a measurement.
{"material": "amorphous Hf₀.₉B₀.₁O₁.₄₂N₀.₃₅ on Si", "family": "amorphous insulators on silicon, germanium and other cubic channels", "design": {"channel": "Si", "host": "Hf", "guest": "B", "share": 0.1, "nitrogen": 0.2}, "what": "one periodic stack of amorphous Hf₀.₉B₀.₁O₁.₄₂N₀.₃₅ and Si(001), with two interfaces", "formula": "Hf38B4N18O71Si88", "method": "A stack is periodic, with two abrupt interfaces on Si(001), and has no native oxide, interlayer, hydrogen or fixed charge. The insulator has just enough extra anions to take the electrons of the faces' cut bonds. The insulator was melted and quenched between the faces by the learned potential PET-MAD, with every mass set to 25 u, under restraints that keep the channel whole, its back bonds free of anions, the anions apart and the film unpolarised. Then r²SCAN relaxed it for up to about eight steps at one k-point, with the channel's inner planes held, and lined up the two sides by the potentials at their atoms. The insulator's edges are medians over 6 cells of the glass alone, which PET-MAD quenched and r²SCAN relaxed. They are from PBE0 with 1/ε∞ of exact exchange, in one snapshot of PET-MAD's zero-point and 300 K vibrations. The channel's edges are HSE06's at r²SCAN's lattice, with the valence edge raised as spin–orbit coupling raises r²SCAN's. The code is our DFT code, but for the channel's lattice and spin–orbit shift and the glass's ε∞, which are VASP's.", "check_against_measurements": {"summary": "This method failed its check, against internal photoemission from one group on 12 channels and photoemission from seven groups on silicon. Between channels, a change in the insulator's conduction edge over the channel's valence edge was 0.68 eV off (root mean square), where 0.5 was allowed and predicting no change gives 0.70. A change of insulator was 0.69 eV off for electrons, against 0.64, and 0.87 for holes, against 0.92. Without silica, both were about twice as far off as predicting no change. Against internal photoemission, the conduction edges of insulators other than silica lay 0.5 eV too low on silicon, on average, and 0.5 eV too high on germanium. Barriers for holes were 0.7 eV too high on average, and Al₂O₃'s and HfO₂'s on silicon 0.9 to 2.3 eV too high. Nine of the alloy channels weren't compared, SiGe among them. The channel's gap, which the barrier for electrons subtracts, is unchecked, as are the density, the permittivity and the bonds.", "properties": {}}, "caveats": ["The potential feels no long-range field, and it sets where the ions near the interface end up, and so the interface's dipole. Melting eight pairs again in r²SCAN moved their mean barriers by up to 0.7 eV, and the standard errors leave that out.", "A stack has a gap if r²SCAN gives it over 0.3 eV at its one k-point. The others are averaged in, and the mean is unsound if they are the majority.", "By our own rule, a cell is partly crystallised if its cations' strongest Bragg peak is over half a perfect crystal's. Glassy ones have 0.15 to 0.4 of it, and some lie between.", "The hybrid's gaps of these glasses can miss those of real films by about 2 eV either way. Silica's is 9.9 eV against a measured 8.9 (Afanas'ev and Stesmans, 2000)."], "against_photoemission": "This very pair wasn't compared. In the check's HfO₂ on Si, the insulator's conduction edge over the channel's valence edge is 0.65 eV below the median of 3 series of measurements (whose values span 0.1 eV), and the barrier for holes is 1.12 eV above the median of 6 series of measurements (whose values span 0.6 eV). In the check's Hf₀.₉Si₀.₁O₂ on Si, the insulator's conduction edge over the channel's valence edge is 0.25 eV below one group's measured value, and the barrier for holes is 0.63 eV above one group's measured value. Nitrogen moves the valence edge, and this design may miss by another amount.", "this_stack": {"electron_barrier_ev": 1.371, "hole_barrier_ev": 2.31, "r2scan_gap_at_one_k_point_ev": 1.258}, "mean_of_all_stacks": {"electron_barrier_ev": 1.328, "hole_barrier_ev": 2.351, "percent_with_a_gap": 90.0}, "partly_crystallised": false, "strongest_bragg_peak_of_the_cations": 0.28, "mean_atom_of_the_channel_faces": {"bonds_to_insulator_anions": 2.0, "bonds_to_insulator_cations": 0.0, "bonds_along_the_face": 0.0, "share_with_under_four_bonds": 0.0}, "largest_force_left_ev_angstrom": 0.208, "quench_ps": 13.8, "structure_from_learned_potential": {"lattice_angstrom": [[10.88, 0.0, 0.0], [0.0, 10.88, 0.0], [0.0, 0.0, 30.052]], "sites_fractional": [["Si", 0.9821, 0.9771, 0.4474], ["Si", 0.2712, 0.2778, 0.4623], ["Si", 0.0314, 0.52, 0.4528], ["Si", 0.2236, 0.7407, 0.4523], ["Si", 0.5264, 0.0161, 0.4528], ["Si", 0.7278, 0.2277, 0.448], ["Si", 0.4924, 0.4752, 0.4526], ["Si", 0.7836, 0.767, 0.4587], ["Si", 0.1364, 0.3764, 0.4096], ["Si", 0.3661, 0.12, 0.4141], ["Si", 0.1188, 0.8682, 0.4023], ["Si", 0.3789, 0.6283, 0.4127], ["Si", 0.6235, 0.3713, 0.4031], ["Si", 0.8748, 0.1227, 0.4063], ["Si", 0.6371, 0.8728, 0.4102], ["Si", 0.8783, 0.6224, 0.4104], ["Si", 0.0044, 0.2528, 0.364], ["Si", 0.249, 0.0008, 0.3632], ["Si", 0.9938, 0.7432, 0.3603], ["Si", 0.2566, 0.5039, 0.3634], ["Si", 0.4913, 0.2428, 0.3629], ["Si", 0.7508, 0.9984, 0.3613], ["Si", 0.5037, 0.7507, 0.3652], ["Si", 0.7518, 0.502, 0.3628], ["Si", 0.125, 0.125, 0.3168], ["Si", 0.375, 0.375, 0.3168], ["Si", 0.125, 0.625, 0.3168], ["Si", 0.375, 0.875, 0.3168], ["Si", 0.625, 0.125, 0.3168], ["Si", 0.875, 0.375, 0.3168], ["Si", 0.625, 0.625, 0.3168], ["Si", 0.875, 0.875, 0.3168], ["Si", 0.0, 0.0, 0.2715], ["Si", 0.25, 0.25, 0.2715], ["Si", 0.0, 0.5, 0.2715], ["Si", 0.25, 0.75, 0.2715], ["Si", 0.5, 0.0, 0.2715], ["Si", 0.75, 0.25, 0.2715], ["Si", 0.5, 0.5, 0.2715], ["Si", 0.75, 0.75, 0.2715], ["Si", 0.125, 0.375, 0.2263], ["Si", 0.375, 0.125, 0.2263], ["Si", 0.125, 0.875, 0.2263], ["Si", 0.375, 0.625, 0.2263], ["Si", 0.625, 0.375, 0.2263], ["Si", 0.875, 0.125, 0.2263], ["Si", 0.625, 0.875, 0.2263], ["Si", 0.875, 0.625, 0.2263], ["Si", 0.0, 0.25, 0.181], ["Si", 0.25, 0.0, 0.181], ["Si", 0.0, 0.75, 0.181], ["Si", 0.25, 0.5, 0.181], ["Si", 0.5, 0.25, 0.181], ["Si", 0.75, 0.0, 0.181], ["Si", 0.5, 0.75, 0.181], ["Si", 0.75, 0.5, 0.181], ["Si", 0.125, 0.125, 0.1358], ["Si", 0.375, 0.375, 0.1358], ["Si", 0.125, 0.625, 0.1358], ["Si", 0.375, 0.875, 0.1358], ["Si", 0.625, 0.125, 0.1358], ["Si", 0.875, 0.375, 0.1358], ["Si", 0.625, 0.625, 0.1358], ["Si", 0.875, 0.875, 0.1358], ["Si", 0.9961, 0.0018, 0.0887], ["Si", 0.2475, 0.2538, 0.0895], ["Si", 0.9982, 0.5025, 0.0884], ["Si", 0.2483, 0.7519, 0.0912], ["Si", 0.501, 0.0006, 0.09], ["Si", 0.7507, 0.2507, 0.0877], ["Si", 0.508, 0.4939, 0.092], ["Si", 0.7527, 0.7485, 0.0931], ["Si", 0.1187, 0.376, 0.0417], ["Si", 0.3842, 0.1353, 0.0453], ["Si", 0.1277, 0.8776, 0.0443], ["Si", 0.3776, 0.6198, 0.052], ["Si", 0.6375, 0.386, 0.0413], ["Si", 0.8663, 0.1211, 0.0398], ["Si", 0.6252, 0.8644, 0.0486], ["Si", 0.8786, 0.6392, 0.0448], ["Si", 0.0265, 0.216, 0.9974], ["Si", 0.2465, 0.0197, 0.003], ["Si", 0.9763, 0.7865, 0.9962], ["Si", 0.2666, 0.4972, 0.0036], ["Si", 0.4775, 0.2933, 0.0001], ["Si", 0.7485, 0.9691, 0.9984], ["Si", 0.5196, 0.715, 0.0057], ["Si", 0.7479, 0.5362, 0.9958], ["O", 0.7947, 0.68, 0.5998], ["O", 0.9814, 0.4756, 0.6906], ["O", 0.5328, 0.873, 0.7039], ["Hf", 0.026, 0.0521, 0.6353], ["O", 0.0937, 0.9774, 0.7808], ["Hf", 0.9555, 0.5854, 0.9101], ["O", 0.9568, 0.9588, 0.6902], ["O", 0.821, 0.0485, 0.7615], ["O", 0.1538, 0.9083, 0.6448], ["O", 0.0949, 0.6449, 0.8581], ["Hf", 0.6815, 0.1731, 0.74], ["O", 0.7254, 0.471, 0.6474], ["N", 0.4669, 0.4986, 0.7494], ["O", 0.3357, 0.139, 0.6398], ["O", 0.175, 0.3526, 0.8113], ["O", 0.4, 0.3594, 0.4702], ["O", 0.8822, 0.8822, 0.4725], ["Hf", 0.0189, 0.6689, 0.7956], ["N", 0.2039, 0.5225, 0.6781], ["Hf", 0.1441, 0.735, 0.6079], ["Hf", 0.7205, 0.7956, 0.8356], ["Hf", 0.3386, 0.4644, 0.6347], ["Hf", 0.4301, 0.7393, 0.8362], ["Hf", 0.8272, 0.6166, 0.6668], ["O", 0.927, 0.2808, 0.754], ["O", 0.2528, 0.3742, 0.8957], ["N", 0.7882, 0.9796, 0.8637], ["O", 0.2113, 0.3086, 0.7354], ["B", 0.2211, 0.2764, 0.7803], ["Hf", 0.3928, 0.8298, 0.6644], ["O", 0.7604, 0.2812, 0.4971], ["O", 0.9161, 0.5262, 0.7985], ["O", 0.69, 0.9427, 0.5652], ["O", 0.0629, 0.0353, 0.4877], ["N", 0.449, 0.3397, 0.6635], ["Hf", 0.6524, 0.1247, 0.8535], ["N", 0.0436, 0.7472, 0.944], ["O", 0.3052, 0.9531, 0.9578], ["O", 0.705, 0.1514, 0.5957], ["O", 0.502, 0.9784, 0.6238], ["O", 0.654, 0.851, 0.7753], ["Hf", 0.0978, 0.2618, 0.8922], ["O", 0.3102, 0.7957, 0.8861], ["O", 0.9467, 0.3922, 0.592], ["O", 0.5643, 0.8232, 0.8749], ["N", 0.8725, 0.895, 0.9742], ["O", 0.607, 0.1428, 0.4669], ["Hf", 0.663, 0.589, 0.549], ["Hf", 0.0346, 0.2949, 0.7044], ["O", 0.0569, 0.9459, 0.8676], ["O", 0.0236, 0.6528, 0.6532], ["N", 0.3427, 0.7709, 0.5971], ["O", 0.002, 0.4533, 0.4996], ["O", 0.3134, 0.9818, 0.721], ["Hf", 0.9325, 0.0277, 0.8173], ["O", 0.6449, 0.3384, 0.7628], ["O", 0.9436, 0.2193, 0.6522], ["O", 0.1291, 0.6296, 0.4661], ["Hf", 0.318, 0.6055, 0.7294], ["O", 0.2438, 0.1394, 0.884], ["O", 0.227, 0.3473, 0.6001], ["Hf", 0.5971, 0.4185, 0.7012], ["Hf", 0.4798, 0.9606, 0.759], ["N", 0.7619, 0.7104, 0.5113], ["Hf", 0.9145, 0.3438, 0.8177], ["N", 0.8427, 0.5184, 0.9527], ["O", 0.4404, 0.7669, 0.963], ["O", 0.3616, 0.9299, 0.8148], ["O", 0.5358, 0.725, 0.5625], ["Hf", 0.4061, 0.2475, 0.895], ["O", 0.276, 0.1651, 0.7878], ["N", 0.5715, 0.4939, 0.5012], ["O", 0.8468, 0.7237, 0.8833], ["Hf", 0.8456, 0.817, 0.5606], ["Hf", 0.4944, 0.9329, 0.925], ["B", 0.0768, 0.5499, 0.6743], ["Hf", 0.8484, 0.8704, 0.7338], ["O", 0.1556, 0.5743, 0.5762], ["N", 0.4958, 0.0811, 0.887], ["O", 0.7628, 0.2703, 0.84], ["O", 0.1397, 0.1169, 0.988], ["O", 0.5906, 0.0825, 0.795], ["N", 0.0107, 0.1836, 0.8391], ["Hf", 0.2442, 0.7636, 0.9441], ["Hf", 0.4815, 0.9102, 0.5629], ["O", 0.4316, 0.5531, 0.5865], ["O", 0.7114, 0.5582, 0.7221], ["O", 0.4284, 0.7483, 0.7685], ["N", 0.0376, 0.8266, 0.5645], ["O", 0.9958, 0.249, 0.946], ["O", 0.625, 0.6237, 0.9851], ["Hf", 0.5908, 0.7007, 0.7286], ["O", 0.69, 0.4031, 0.5698], ["O", 0.1199, 0.0993, 0.5798], ["O", 0.5088, 0.2557, 0.9496], ["O", 0.5067, 0.9463, 0.4991], ["Hf", 0.1322, 0.9101, 0.7151], ["N", 0.3931, 0.5588, 0.8422], ["Hf", 0.7965, 0.3169, 0.6205], ["O", 0.3639, 0.3892, 0.9904], ["Hf", 0.3214, 0.1669, 0.7049], ["O", 0.0158, 0.7678, 0.7365], ["O", 0.2194, 0.2702, 0.5146], ["O", 0.2476, 0.7669, 0.702], ["Hf", 0.5959, 0.3151, 0.5248], ["O", 0.007, 0.423, 0.8751], ["O", 0.5089, 0.3132, 0.8477], ["Hf", 0.9217, 0.8811, 0.9072], ["Hf", 0.2188, 0.5068, 0.8456], ["O", 0.8871, 0.8158, 0.802], ["O", 0.4776, 0.2278, 0.5691], ["O", 0.1296, 0.1247, 0.6915], ["Hf", 0.2942, 0.1855, 0.5757], ["O", 0.2372, 0.5855, 0.9605], ["N", 0.5078, 0.121, 0.7149], ["O", 0.8695, 0.0013, 0.598], ["O", 0.6224, 0.6388, 0.8184], ["B", 0.4282, 0.6767, 0.583], ["Hf", 0.5371, 0.1679, 0.6429], ["Hf", 0.5408, 0.4682, 0.8087], ["O", 0.1866, 0.5952, 0.7805], ["N", 0.4571, 0.6531, 0.6786], ["B", 0.7513, 0.0361, 0.587], ["O", 0.3252, 0.0125, 0.5514], ["Hf", 0.1555, 0.9479, 0.5334], ["Hf", 0.2151, 0.0257, 0.8313], ["N", 0.7552, 0.7683, 0.6927], ["Hf", 0.0899, 0.4182, 0.5561], ["O", 0.639, 0.9838, 0.96], ["O", 0.2483, 0.8253, 0.4958], ["N", 0.6908, 0.2476, 0.6771]]}, "structure_after_r2scan": {"lattice_angstrom": [[10.88, 0.0, 0.0], [0.0, 10.88, 0.0], [0.0, 0.0, 30.052]], "sites_fractional": [["Si", 0.9776, 0.9754, 0.4467], ["Si", 0.2856, 0.2685, 0.4564], ["Si", 0.0355, 0.5179, 0.4533], ["Si", 0.2222, 0.7419, 0.4511], ["Si", 0.5265, 0.0125, 0.4505], ["Si", 0.7251, 0.2268, 0.4471], ["Si", 0.4938, 0.4806, 0.4513], ["Si", 0.7818, 0.7635, 0.4582], ["Si", 0.1399, 0.3741, 0.4098], ["Si", 0.3725, 0.1157, 0.4098], ["Si", 0.1163, 0.8682, 0.4018], ["Si", 0.3775, 0.6308, 0.412], ["Si", 0.6236, 0.373, 0.4025], ["Si", 0.874, 0.1235, 0.406], ["Si", 0.6381, 0.8697, 0.4094], ["Si", 0.8795, 0.619, 0.4111], ["Si", 0.0051, 0.253, 0.3638], ["Si", 0.2473, 0.9987, 0.3619], ["Si", 0.9926, 0.7416, 0.3601], ["Si", 0.2558, 0.5042, 0.3631], ["Si", 0.4941, 0.2439, 0.3614], ["Si", 0.7505, 0.9979, 0.361], ["Si", 0.5034, 0.7508, 0.3641], ["Si", 0.753, 0.5019, 0.3622], ["Si", 0.125, 0.125, 0.3168], ["Si", 0.375, 0.375, 0.3168], ["Si", 0.125, 0.625, 0.3168], ["Si", 0.375, 0.875, 0.3168], ["Si", 0.625, 0.125, 0.3168], ["Si", 0.875, 0.375, 0.3168], ["Si", 0.625, 0.625, 0.3168], ["Si", 0.875, 0.875, 0.3168], ["Si", 0.0, 0.0, 0.2715], ["Si", 0.25, 0.25, 0.2715], ["Si", 0.0, 0.5, 0.2715], ["Si", 0.25, 0.75, 0.2715], ["Si", 0.5, 0.0, 0.2715], ["Si", 0.75, 0.25, 0.2715], ["Si", 0.5, 0.5, 0.2715], ["Si", 0.75, 0.75, 0.2715], ["Si", 0.125, 0.375, 0.2263], ["Si", 0.375, 0.125, 0.2263], ["Si", 0.125, 0.875, 0.2263], ["Si", 0.375, 0.625, 0.2263], ["Si", 0.625, 0.375, 0.2263], ["Si", 0.875, 0.125, 0.2263], ["Si", 0.625, 0.875, 0.2263], ["Si", 0.875, 0.625, 0.2263], ["Si", 0.0, 0.25, 0.181], ["Si", 0.25, 0.0, 0.181], ["Si", 0.0, 0.75, 0.181], ["Si", 0.25, 0.5, 0.181], ["Si", 0.5, 0.25, 0.181], ["Si", 0.75, 0.0, 0.181], ["Si", 0.5, 0.75, 0.181], ["Si", 0.75, 0.5, 0.181], ["Si", 0.125, 0.125, 0.1358], ["Si", 0.375, 0.375, 0.1358], ["Si", 0.125, 0.625, 0.1358], ["Si", 0.375, 0.875, 0.1358], ["Si", 0.625, 0.125, 0.1358], ["Si", 0.875, 0.375, 0.1358], ["Si", 0.625, 0.625, 0.1358], ["Si", 0.875, 0.875, 0.1358], ["Si", 0.9939, 0.0027, 0.0888], ["Si", 0.2451, 0.2556, 0.0903], ["Si", 0.9956, 0.5052, 0.0886], ["Si", 0.2459, 0.754, 0.0912], ["Si", 0.4989, 0.002, 0.0904], ["Si", 0.7477, 0.2531, 0.0879], ["Si", 0.507, 0.4941, 0.0918], ["Si", 0.7508, 0.75, 0.0928], ["Si", 0.1163, 0.378, 0.0426], ["Si", 0.3781, 0.1349, 0.046], ["Si", 0.123, 0.8766, 0.0432], ["Si", 0.3749, 0.6215, 0.0531], ["Si", 0.6322, 0.3844, 0.0398], ["Si", 0.8617, 0.1219, 0.0407], ["Si", 0.6202, 0.8658, 0.0487], ["Si", 0.8742, 0.6392, 0.0436], ["Si", 0.0203, 0.2194, 0.9995], ["Si", 0.2392, 0.0231, 0.0032], ["Si", 0.9684, 0.7891, 0.9948], ["Si", 0.2643, 0.4999, 0.0047], ["Si", 0.4675, 0.2907, 0.0009], ["Si", 0.7425, 0.9725, 0.9989], ["Si", 0.5127, 0.7177, 0.006], ["Si", 0.7389, 0.5388, 0.9952], ["O", 0.7815, 0.7053, 0.6005], ["O", 0.9399, 0.5002, 0.6895], ["O", 0.5112, 0.8764, 0.709], ["Hf", 0.016, 0.0775, 0.6325], ["O", 0.0639, 0.0016, 0.7786], ["Hf", 0.9415, 0.5933, 0.9093], ["O", 0.9575, 0.9818, 0.689], ["O", 0.7944, 0.0541, 0.7573], ["O", 0.1396, 0.9299, 0.6437], ["O", 0.0797, 0.6572, 0.8569], ["Hf", 0.6614, 0.1896, 0.7376], ["O", 0.6903, 0.4971, 0.642], ["N", 0.4392, 0.5023, 0.7495], ["O", 0.3375, 0.1351, 0.6339], ["O", 0.1432, 0.3754, 0.8057], ["O", 0.409, 0.3571, 0.4688], ["O", 0.8785, 0.8804, 0.4727], ["Hf", 0.9986, 0.6829, 0.797], ["N", 0.1624, 0.511, 0.6796], ["Hf", 0.1348, 0.7575, 0.6127], ["Hf", 0.6999, 0.8083, 0.8377], ["Hf", 0.3059, 0.473, 0.6318], ["Hf", 0.4109, 0.757, 0.8345], ["Hf", 0.799, 0.6315, 0.6665], ["O", 0.9501, 0.2946, 0.7503], ["O", 0.2501, 0.3759, 0.89], ["N", 0.7687, 0.9832, 0.8625], ["O", 0.2101, 0.3108, 0.7361], ["B", 0.2082, 0.2904, 0.7812], ["Hf", 0.4009, 0.8152, 0.6617], ["O", 0.754, 0.2828, 0.4961], ["O", 0.9052, 0.5332, 0.8001], ["O", 0.6847, 0.9546, 0.5603], ["O", 0.0561, 0.0346, 0.4871], ["N", 0.4109, 0.3469, 0.6624], ["Hf", 0.6306, 0.1419, 0.8493], ["N", 0.0321, 0.7497, 0.9426], ["O", 0.2988, 0.9578, 0.9579], ["O", 0.699, 0.1575, 0.596], ["O", 0.5085, 0.972, 0.6226], ["O", 0.5859, 0.8617, 0.7888], ["Hf", 0.0923, 0.2681, 0.8965], ["O", 0.2937, 0.7904, 0.8865], ["O", 0.9192, 0.4415, 0.5969], ["O", 0.5474, 0.8164, 0.8792], ["N", 0.8646, 0.898, 0.9742], ["O", 0.6065, 0.1385, 0.4652], ["Hf", 0.6588, 0.5911, 0.5499], ["Hf", 0.0415, 0.3302, 0.6971], ["O", 0.0318, 0.9547, 0.8648], ["O", 0.0053, 0.6753, 0.6544], ["N", 0.3351, 0.7746, 0.5952], ["O", 0.0049, 0.4579, 0.5016], ["O", 0.2845, 0.0124, 0.7254], ["Hf", 0.9042, 0.0576, 0.817], ["O", 0.6156, 0.3515, 0.7606], ["O", 0.9287, 0.2451, 0.6484], ["O", 0.1307, 0.6295, 0.4663], ["Hf", 0.2958, 0.6114, 0.7311], ["O", 0.2309, 0.1383, 0.8898], ["O", 0.2056, 0.3494, 0.5939], ["Hf", 0.5628, 0.4381, 0.6974], ["Hf", 0.4499, 0.9805, 0.7592], ["N", 0.7584, 0.7087, 0.511], ["Hf", 0.9349, 0.3502, 0.8128], ["N", 0.8274, 0.5222, 0.9502], ["O", 0.4312, 0.7729, 0.9645], ["O", 0.3308, 0.9378, 0.8146], ["O", 0.5256, 0.7226, 0.5613], ["Hf", 0.3954, 0.2428, 0.8943], ["O", 0.2678, 0.1925, 0.7989], ["N", 0.568, 0.5025, 0.5005], ["O", 0.833, 0.7299, 0.8812], ["Hf", 0.8414, 0.8278, 0.5578], ["Hf", 0.488, 0.9386, 0.9268], ["B", 0.043, 0.5664, 0.6744], ["Hf", 0.8513, 0.8887, 0.732], ["O", 0.1546, 0.5852, 0.5864], ["N", 0.4834, 0.0778, 0.8835], ["O", 0.7887, 0.2302, 0.8222], ["O", 0.1336, 0.1216, 0.9875], ["O", 0.5643, 0.1039, 0.7918], ["N", 0.0206, 0.1893, 0.8416], ["Hf", 0.2343, 0.7678, 0.9455], ["Hf", 0.4778, 0.9105, 0.5607], ["O", 0.4109, 0.5532, 0.5846], ["O", 0.687, 0.5663, 0.7203], ["O", 0.3877, 0.7465, 0.7663], ["N", 0.0339, 0.8302, 0.5637], ["O", 0.9831, 0.257, 0.9489], ["O", 0.6169, 0.627, 0.9848], ["Hf", 0.5757, 0.7091, 0.7371], ["O", 0.6786, 0.4022, 0.5672], ["O", 0.113, 0.1045, 0.5764], ["O", 0.4885, 0.2418, 0.9505], ["O", 0.499, 0.9423, 0.4963], ["Hf", 0.1263, 0.9208, 0.7135], ["N", 0.3773, 0.5697, 0.8402], ["Hf", 0.7749, 0.3354, 0.6218], ["O", 0.3617, 0.3942, 0.9893], ["Hf", 0.3151, 0.1894, 0.6967], ["O", 0.0164, 0.7837, 0.7379], ["O", 0.241, 0.2339, 0.5064], ["O", 0.2394, 0.7729, 0.6922], ["Hf", 0.5853, 0.3182, 0.5211], ["O", 0.0081, 0.4317, 0.8763], ["O", 0.5248, 0.3131, 0.852], ["Hf", 0.9051, 0.889, 0.9058], ["Hf", 0.2015, 0.5174, 0.8452], ["O", 0.8551, 0.8192, 0.7972], ["O", 0.4731, 0.2302, 0.5674], ["O", 0.129, 0.1704, 0.6771], ["Hf", 0.2867, 0.1878, 0.5704], ["O", 0.23, 0.5893, 0.9624], ["N", 0.4957, 0.1262, 0.71], ["O", 0.864, 0.0106, 0.5948], ["O", 0.6086, 0.641, 0.8093], ["B", 0.415, 0.6768, 0.5805], ["Hf", 0.5282, 0.1632, 0.638], ["Hf", 0.5206, 0.4752, 0.808], ["O", 0.1644, 0.6066, 0.7796], ["N", 0.4515, 0.6432, 0.6784], ["B", 0.7456, 0.0451, 0.584], ["O", 0.3221, 0.0106, 0.5521], ["Hf", 0.1523, 0.9498, 0.532], ["Hf", 0.1847, 0.0456, 0.8315], ["N", 0.738, 0.7818, 0.7002], ["Hf", 0.0656, 0.4464, 0.5631], ["O", 0.6352, 0.9927, 0.9599], ["O", 0.2457, 0.8276, 0.4943], ["N", 0.6656, 0.2712, 0.6744]]}, "definitions": "The barrier for holes is the channel's valence edge less the insulator's, and that for electrons is the insulator's conduction edge less the channel's. By our own rule, the glass's valence edge passes over one filled level for every 20 anions, which in oxides usually puts it 0.2 to 0.7 eV under the highest, and with nitrogen can put it further. Its conduction edge passes over up to as many empty levels that are spread over fewer than ten atoms.", "run_times": ["r²SCAN and HSE06 on the channel's crystal in our DFT code (8 atoms): 26 s on 16 vCPUs (Intel Xeon).", "melt, quench and vibrations of the glass with PET-MAD, 6 runs (108 atoms): 950 to 2,471 s each on 4 vCPUs (AMD EPYC, Intel Xeon).", "r²SCAN relaxation of the glass in our DFT code, 6 runs (108 atoms): 266 to 826 s each on 16 vCPUs (AMD EPYC, Intel Xeon).", "levels of the glass in our DFT code, once with HSE06 and twice with dielectric-dependent PBE0, 6 runs (108 atoms): 494 to 884 s each on 16 vCPUs (AMD EPYC, Intel Xeon).", "melt and quench of the insulator on the channel with PET-MAD, 10 runs (219 atoms): 576 to 1,188 s each on 16 vCPUs (AMD EPYC, Intel Xeon).", "r²SCAN relaxation of the stack in our DFT code, 10 runs (219 atoms): 165 to 407 s each on 16 vCPUs (AMD EPYC, Intel Xeon)."]}